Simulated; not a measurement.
{"formula": "Y2NiB10", "space_group": "Pbam", "property": "electric field gradients and quadrupole couplings", "method": {"name": "r²SCAN", "program": "our DFT code", "known_error": "In our tests on 74 crystals, 83 quadrupole couplings of various elements lay typically 10% from the measured ones, and within 25% four times in five, though small ones can be far off."}, "notes": ["The gradients are for atoms at rest. Vzz is the tensor's principal value of largest size. A coupling is the size of eQVzz/h, for the isotope's tabulated quadrupole moment Q (Stone, IAEA, INDC(NDS)-0833, 2021). A site's number counts its element's sites in the structure's order.", "The gradient at Ni is less sure than the known error says. In our repeats of gradients over 0.3 × 10²¹ V/m² that passed our other checks, our DFT code's and VASP's sizes differed by over a quarter at 17 of 48 sites of Ni and 12 of 44 of Ir, against 4% of all others."], "caution": "Some of these results are doubtful; see the notes after them.", "values": {"sites": {"Y": {"Vzz_1e21_V_per_m2": 0.99, "asymmetry": 0.6}, "Ni": {"Vzz_1e21_V_per_m2": -4.98, "asymmetry": 0.78, "isotope": "61Ni", "quadrupole_coupling_size_MHz": 19.5, "highest_NQR_line_MHz": 10.7}, "B1": {"Vzz_1e21_V_per_m2": -1.04, "asymmetry": 0.29, "Vzz_axis": "towards a neighbouring B", "isotope": "11B", "quadrupole_coupling_size_MHz": 1.02, "highest_NQR_line_MHz": 0.517}, "B2": {"Vzz_1e21_V_per_m2": -1.01, "asymmetry": 0.53, "Vzz_axis": "towards a neighbouring B", "isotope": "11B", "quadrupole_coupling_size_MHz": 0.993, "highest_NQR_line_MHz": 0.519}, "B3": {"Vzz_1e21_V_per_m2": -1.06, "asymmetry": 0.07, "Vzz_axis": "towards a neighbouring B", "isotope": "11B", "quadrupole_coupling_size_MHz": 1.04, "highest_NQR_line_MHz": 0.523}, "B4": {"Vzz_1e21_V_per_m2": -1.17, "asymmetry": 0.21, "Vzz_axis": "along c (towards a neighbouring B)", "isotope": "11B", "quadrupole_coupling_size_MHz": 1.15, "highest_NQR_line_MHz": 0.579}}}, "structure": {"cell": {"a": 5.536, "b": 11.062, "c": 4.139}, "sites": [["Y", "4g", 0.1855, 0.3626, 0], ["Ni", "2b", 0, 0, 0.5], ["B", "4h", 0.0279, 0.186, 0.5], ["B", "4h", 0.1268, 0.5408, 0.5], ["B", "4h", 0.1604, 0.6985, 0.5], ["B", "8i", 0.2, 0.1142, 0.1988]], "relaxed_in": "r²SCAN", "starting_structure": "a calculated one from the Materials Project"}, "ground_state": {"method": "r²SCAN", "program": "our DFT code", "energy_above_hull_meV_per_atom": 0, "magnetic_order": "none"}, "notes_on_the_results": {"notes": ["By Löwdin's projections, B1's p orbital along the axis of Vzz holds 0.92 electrons, and the two across it 0.85 each on average; B3's p orbital along the axis of Vzz holds 0.92 electrons, and the two across it 0.80 each on average; B4's p orbital along the axis of Vzz holds 0.92 electrons, and the two across it 0.84 each on average. These counts move charge from anions to cations, so they compare only between sites with like neighbours, and to about 0.03 electron. In our tests an imbalance of under 0.2 electron followed the gradient poorly.", "At Y and Ni, a coarser mesh of k-points may change the gradient by up to a quarter, or by 0.04 × 10²¹ V/m² where it is small."]}, "run_times": {"this_property": ["Our DFT code, r²SCAN single point with electric field gradients, 2 runs (26 atoms): 8 s (210 k-points) and 12 s (420 k-points) on 16 vCPUs (AMD EPYC).", "Our DFT code, r²SCAN single point (26 atoms, 378 k-points): 16 s on 16 vCPUs (AMD EPYC).", "Together these used 9.6 vCPU-minutes."]}}